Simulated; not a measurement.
{"formula": "SrIrSn3", "space_group": "I4mm", "property": "relaxed structure and formation energy", "method": {"name": "r²SCAN", "program": "dft", "known_error": "On alloys and other crystals with few anions or none in our tests, it missed measured formation enthalpies by 0.05 eV per atom and volumes by 1.5% on average. Its competing phases and elements may have used any of our builds. Put on one zero, their energies agreed within 0.13 meV per atom in nine of ten, but about one magnetic run in fifty ended in another state."}, "notes": ["A learned potential took the relaxation's first steps, and DFT finished it. No distortion of lower symmetry was looked for, except any that an order of spins or orbitals brings, so the crystal may be unstable against one.", "The values with spin–orbit coupling rest on a further run, with no atom moved. All the others leave it out.", "The hull is built from a list of measured and predicted phases of these elements, in the same method. Most of those were relaxed by a learned potential and then loosely by DFT, which in a few left the potential's cell as it was.", "In our tests the cohesive energies of 22 transition metals missed by 0.4 eV per atom on average, and a compound carries its elements' errors in proportion.", "The states at the Fermi level are averaged over about 0.1 eV.", "A label such as Sn1 counts that element's sites, in the structure's order.", "The formation energy is relative to fcc Sr (ferromagnetic in r²SCAN, unlike the real metal; the moments lower that metal by about 8 meV per Sr atom), fcc Ir and grey Sn.", "Our list of phases has no other structure of this formula, so none was compared.", "r²SCAN puts grey tin, the reference for Sn, about 0.1 eV per atom too far below white tin, the metal (against the real difference in Mehl et al., arXiv:2010.07168). So a metal's formation energy can be about 0.1 eV too high for each Sn atom, as our fit to measured intermetallics also finds, with a wide scatter. That changes its energy above the hull only where elemental Sn is a competing phase."], "values": {"formation_energy_eV_per_atom": -0.52, "energy_above_hull_meV_per_atom": 8, "cohesive_energy_eV_per_atom": 4.26, "band_gap_eV": 0.0, "states_at_fermi_level_per_eV_per_atom": 0.33, "unenhanced_sommerfeld_coefficient_mJ_per_K2_per_mol_of_atoms": 0.78, "density_g_per_cm3": 8.19, "volume_Å3_per_atom": 25.79, "magnetic_order": "none", "formation_energy_with_spin_orbit_eV_per_atom": -0.512, "band_gap_with_spin_orbit_eV": 0.0, "states_at_fermi_level_with_spin_orbit_per_eV_per_atom": 0.35, "dimensions_of_bonding": 3, "is_polar": true, "nearest_neighbours_Å": {"Ir–Sn": 2.55, "Sr–Sn": 3.52}, "neighbours": {"Sr": "12 Sn (4 at 3.52 and 8 at 3.67 Å) and 5 Ir (4 at 3.81 and 1 at 3.83 Å)", "Ir": "5 Sn (1 at 2.55 and 4 at 2.64 Å) and 5 Sr (4 at 3.81 and 1 at 3.83 Å)", "Sn1": "1 Ir at 2.55 Å, 4 Sn at 3.09 Å and 4 Sr at 3.52 Å", "Sn2": "2 Ir at 2.64 Å (132° apart), 6 Sn (2 at 3.09 and 4 at 3.41 Å) and 4 Sr at 3.67 Å [distorted cuboctahedron]"}, "lowest_mixture_of_other_formulas": [{"formula": "SrIr2Sn4", "space_group": "Pnma", "share_of_atoms": 0.7, "formation_energy_eV_per_atom": -0.496, "structure_is_from": "Alexandria"}, {"formula": "SrSn2", "space_group": "P6_3mc", "share_of_atoms": 0.3, "formation_energy_eV_per_atom": -0.604, "structure_is_by_analogy": true}], "energy_above_that_mixture_meV_per_atom": 8}, "structure": {"cell": {"a": 4.827, "c": 11.069}, "sites": [["Sr", "2a", 0, 0, 0], ["Ir", "2a", 0, 0, 0.3461], ["Sn", "2a", 0, 0, 0.5761], ["Sn", "4b", 0, 0.5, 0.2499]], "relaxed_in": "r²SCAN", "before_relaxation": {"source": "a calculated one from the Open Quantum Materials Database", "space_group": "I4mm", "cell": {"a": 4.86, "c": 11.144}, "sites": [["Sr", "2a", 0, 0, 0], ["Ir", "2a", 0, 0, 0.3477], ["Sn", "2a", 0, 0, 0.5778], ["Sn", "4b", 0, 0.5, 0.2506]]}}, "notes_on_the_results": {"notes": ["The relaxed crystal is itself among the listed phases, one built by analogy with a form of SrIrGe₃.", "No lower state came from starting with parallel or opposed spins."]}, "run_times": {"relaxation_and_ground_state": ["The learned potential PET-MAD, first guess at the structure, which DFT may not use (5 atoms): 16 s on 4 vCPUs (AMD EPYC).", "r²SCAN single point, 7 runs: from 7 s (5 atoms, 75 k-points, spin-polarised) to 19 s (10 atoms, 128 k-points, spin-polarised, light settings) on 4 vCPUs (AMD EPYC), summing to 95 s.", "r²SCAN single point (10 atoms, 128 k-points, spin-polarised, light settings): 11 s on 16 vCPUs (AMD EPYC).", "r²SCAN relaxation (5 atoms, 288 k-points, 5 steps): 15 s on 4 vCPUs (AMD EPYC).", "r²SCAN relaxation (5 atoms, 800 k-points, 5 steps): 14 s on 16 vCPUs (AMD EPYC).", "r²SCAN single point with band energies (5 atoms, 400 k-points, bands at 153 k-points): 21 s on 4 vCPUs (AMD EPYC).", "r²SCAN single point with density of states (5 atoms, 147 k-points, 1,176-point k-mesh for the density of states): 18 s on 4 vCPUs (AMD EPYC).", "r²SCAN+SOC single point with density of states (5 atoms, 147 k-points, 1,176-point k-mesh for the density of states): 12 s on 16 vCPUs (AMD EPYC).", "Together these used 21 vCPU-minutes."]}}